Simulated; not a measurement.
{"formula": "LiSrAlF6", "space_group": "P-31c", "property": "relaxed structure and ground state", "method": {"name": "HSEsol", "program": "dft", "in_general": "The crystal is relaxed with density functional theory in a plane-wave PAW code, using HSEsol, a hybrid of PBEsol with a quarter of exact exchange at short range, with spin. DFT starts from a learned potential's guess (PET-MAD or PET-OMat) where that lies near the starting structure, and from the starting structure too where the guess goes far. A few collinear magnetic orders are tried wherever a moment survives, and the relaxation keeps the starting symmetry unless such an order lowers it. All this is at 0 K, for perfectly ordered crystals, without zero-point energy, spin–orbit coupling, a Hubbard U or long-range dispersion forces. Here r²SCAN relaxes each crystal first and searches its magnetic orders. HSEsol then relaxes it again on a coarser k-mesh, and its energy is corrected to the usual mesh by the change that r²SCAN shows between the two. In HSE06, where we tested it, that leaves an error of about 2 meV per atom in an insulator, and up to 20 in a metal. Where both functionals give a crystal no moments and a gap of over 0.15 eV, and r²SCAN shows that the coarser mesh displaces its structure, that is corrected in the same way.", "caveats": ["HSEsol keeps HSE06's screening length, which HSE06's authors chose partly by its agreement with 13 solids' measured band gaps, and this crystal may have been among them."]}, "structure": {"cell": {"a": 5.04, "c": 10.2}, "sites": [["Li", "2c", "1/3", "2/3", 0.25], ["Sr", "2b", 0, 0, 0], ["Al", "2d", "2/3", "1/3", 0.25], ["F", "12i", 0.03, 0.3857, 0.6489]], "relaxed_in": "HSEsol", "starting_structure": "a calculated one from the Materials Project", "before_relaxation": {"space_group": "P-31c", "cell": {"a": 5.04, "c": 10.247}, "sites": [["Li", "2c", "1/3", "2/3", 0.25], ["Sr", "2b", 0, 0, 0], ["Al", "2d", "2/3", "1/3", 0.25], ["F", "12i", 0.0279, 0.3861, 0.649]]}}, "values": {"volume_Å3_per_atom": 12.46, "density_g_per_cm3": 3.49, "formation_energy_eV_per_atom": -3.774, "band_gap_eV": 9.76, "least_direct_gap_eV": 9.8, "magnetic_order": "none"}, "notes_on_the_results": {"notes": ["Relaxed LiSrAlF₆: space group P-31c, 18 atoms in the primitive cell, 12.46 Å³ per atom, 3.49 g/cm³", "Neighbours: Li has 6 F at 2.00 Å [LiF₆ octahedron, angles 75 to 96°]. Sr has 6 F at 2.41 Å [SrF₆ octahedron, angles 85 to 95°]. Al has 6 F at 1.80 Å [AlF₆ octahedron, angles 85 to 94°]. F has 1 Al at 1.80 Å, 1 Li at 2.00 Å and 1 Sr at 2.41 Å. The shortest Li–Al distance is 2.91 Å, Li–Sr 3.87 Å and Sr–Al 3.87 Å.", "Formation energy: −3.774 eV per atom, from bcc Li (space group Im-3m), fcc Sr (space group Fm-3m, ferromagnetic in the lowest state that our search found in HSEsol, unlike the real metal), fcc Al (space group Fm-3m) and F₂ molecules.", "Magnetism: no moments.", "r²SCAN had relaxed the crystal to 12.68 Å³ per atom.", "Band gap (HSEsol): 9.76 eV, indirect, from a point near k = (0.22, 0.21, 0.42) to Γ. The least direct gap is 9.80 eV, at Γ. On this structure r²SCAN's gap is 8.47 eV, and its least direct gap is 8.50 eV. Here k is in the reciprocal axes of the conventional cell."]}, "run_times": {"this_calculation": ["r²SCAN single point, 4 runs (18 atoms): from 8 s (18 k-points) to 39 s (256 k-points) on 4 vCPUs (Intel Xeon), summing to 1.8 min.", "r²SCAN relaxation (18 atoms, 48 k-points, 5 steps): 27 s on 4 vCPUs (Intel Xeon).", "HSEsol relaxation (18 atoms, 18 k-points, 4 steps): 74 s on 16 vCPUs (AMD EPYC).", "r²SCAN single point with band energies, 3 runs (18 atoms, 48 k-points): from 11 s (bands at 24 k-points) to 17 s (bands at 35 k-points) on 4 vCPUs (Intel Xeon), summing to 41 s.", "HSEsol single point with band energies (18 atoms, 32 k-points, bands at 1 k-point): 23 s on 16 vCPUs (Intel Xeon).", "Together these used 37 vCPU-minutes."]}}